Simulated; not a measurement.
{"conductor": "Ru (hcp)", "boundary": "(20-21)[1-210] symmetric tilt boundary", "disorientation_deg": 31, "guest": "Zn", "series": ["The resistance that guests add to the (20-21)[1-210] symmetric tilt boundary of Ru (hcp)", "The resistance that Zn adds to conductors' grain boundaries"], "method": "Landauer transmission at zero bias between two semi-infinite perfect crystals, from plane-wave PAW DFT in our DFT code, in r²SCAN, PBEsol and LAK (the meta-GGA of Lebeda, Aschebrock and Kümmel), all on one structure. The junction's potential comes from a slab of 86 atoms, with about 15 Å or more of each crystal, k-points that span 38 Å or more, a Gaussian smearing of 0.1 eV and no search for lower electronic states. Each crystal's potential comes from a bulk run of its own. The plane waves fade out smoothly around 450 eV in r²SCAN, 360 eV in PBEsol and 570 eV in LAK. The conductance per area, G, is averaged over the electrons' energies at 300 K, with the atoms at rest, and is summed over 1,204 inequivalent k-points in r²SCAN, which the program refined. With G₁ and G₂ the perfect crystals' ballistic conductances, the specific resistance is 1/G − (1/G₁ + 1/G₂)/2, a formula that takes the arriving electrons' directions to be randomised. 1 fΩ m² is 10⁻¹⁵ Ω m². Those sizes and methods are of the cell with 4.18 guests per nm². The clean boundary has the same cutoffs, in its own repeat.", "structure_found_by": "The clean boundary is flat, ordered and at 0 K. 1,447 trials on interatomic potentials, ranked by the learned potential PET-MAD, proposed its forms. r²SCAN relaxed the best in a periodic bicrystal, whose boundaries are about 13 Å apart, and this is the lowest that ended soundly, or the simplest that ties with it. It was then set between two perfect crystals at r²SCAN's lattice, which were held at the offset of that bicrystal's grains, and r²SCAN relaxed the 19 Å between them again, in a slab with about 7 Å or more of each. At 1.39 guests per nm², a learned potential proposed the guest's sites, r²SCAN relaxed 6 of them, and the lowest sound one was taken. Each denser cell starts from that site in a smaller repeat, with no new search, so it needn't be the lowest form at its coverage, and whether it would form wasn't calculated. Every cell was relaxed as a bicrystal with guests at one of its two boundaries, whose grains could part and slide, and then between perfect crystals as the clean one was. The guests are an ordered array, and not a random one. The dilute guest had no moment over 0.1 μB, so no cell has spin.", "tests": "On 15 ordered grain boundaries in 11 conductors, 25 Å of each crystal in the slab changed the resistance by at most 0.5%. Relaxing a region about 10 Å thicker around each of those boundaries changed its resistance by at most 2%. As a second code, SIESTA with TBtrans repeated 200 of our smaller ordered boundaries in PBEsol, on the same structures and by the same formula. Of those, 95 had a guest, and 183 were drawn at random. It gave no result on 2 more. Our DFT code's whole resistance differed from SIESTA's by a median 1.3%, and by at most 20%. In seven null tests, in which the guest was the host's own atom in a shaken supercell, the resistance came within 1.5% of the clean boundary's, and our margin for a real change is twice that. Without the refined run, what the guests add in the main method moved by a median 0.2% of the clean boundary's resistance, and by at most 3%, in 51 cells of 19 cases. A null test at copper's coherent twin was then 3.6% off, so without that run the margin is 7% at a boundary that reflects under a tenth.", "lab_check": "We found no usable measurement of what a known amount of an impurity adds to a boundary's resistance. On elemental metals' clean boundaries this method missed its lab check, as in earlier studies, since real polycrystals resisted up to several times as much.", "the_dilute_site": {"about": "In r²SCAN, PBEsol and RPBE, on r²SCAN's structures, scaled to each method's lattice, at a fixed length and at 0 K. A negative energy favours the boundary over the guest's lowest site in the bulk. In 20 tests, twice the area moved such an energy by about 0.04 eV on average (3 to 6% of the mean size), and by 0.2 eV at most. The lab check above isn't of these energies.", "sort": "in place of Ru", "distance_from_the_boundary's_plane_A": 0.0}, "by_coverage": [{"guests_per_nm2": 1.39, "guests'_spacing_along_their_rows_and_between_those_A": [8.1, 8.9], "doubts": ["Some of these results are doubtful; see the notes after them."], "results": {"r²SCAN": {"specific_resistance_fOhm_m2": 0.554, "conductance_per_fOhm_m2": 0.8198, "perfect_crystal's_ballistic_conductance_per_fOhm_m2": 1.5, "percent_of_channels_reflected": 45.4, "program's_estimate_of_the_k_sum's_error_in_the_conductance_percent": 0.8}, "PBEsol": {"specific_resistance_fOhm_m2": 0.56, "conductance_per_fOhm_m2": 0.8134, "perfect_crystal's_ballistic_conductance_per_fOhm_m2": 1.49, "percent_of_channels_reflected": 45.6, "program's_estimate_of_the_k_sum's_error_in_the_conductance_percent": 0.8}, "LAK": {"specific_resistance_fOhm_m2": 0.553, "conductance_per_fOhm_m2": 0.8219, "perfect_crystal's_ballistic_conductance_per_fOhm_m2": 1.51, "percent_of_channels_reflected": 45.4, "program's_estimate_of_the_k_sum's_error_in_the_conductance_percent": 0.8}}, "clean_boundary's_specific_resistance_fOhm_m2": {"r²SCAN": 0.466, "PBEsol": 0.472, "LAK": 0.466}, "added_resistance_fOhm_m2": {"r²SCAN": 0.087, "PBEsol": 0.088, "LAK": 0.086}, "added_as_percent_of_the_clean": {"r²SCAN": 19, "PBEsol": 19, "LAK": 19}, "agreement": "All 3 methods with a value have it raise the resistance, by 19%.", "in_r²SCAN": {"guest's_neighbours_within_1.25_times_its_shortest_bonds_A": {"Ru": [2.7, 2.7, 2.7, 2.7, 2.74, 2.74, 2.79, 2.79, 2.82, 2.82, 2.82, 2.82]}, "widening_over_the_clean_boundary_A": 0.01, "grains'_slide_from_the_start_A": 0.0, "largest_change_in_a_distance_under_3.5_A_from_the_start_A": 0.01, "guest's_Bader_charge_e": 0.33}, "notes_on_the_results": {"doubts": ["In r²SCAN and PBEsol and LAK this cell or the clean one lacks the second, refined self-consistent run, so their difference is less sure.", "In the transmission's longer slab r²SCAN leaves a force of 0.17 eV/Å on a relaxed atom."]}}, {"guests_per_nm2": 4.18, "guests'_spacing_along_their_rows_and_between_those_A": [2.7, 8.8], "doubts": ["Some of these results are doubtful; see the notes after them."], "results": {"r²SCAN": {"specific_resistance_fOhm_m2": 0.695, "conductance_per_fOhm_m2": 0.7348, "perfect_crystal's_ballistic_conductance_per_fOhm_m2": 1.5, "percent_of_channels_reflected": 51.1, "program's_estimate_of_the_k_sum's_error_in_the_conductance_percent": 0.7}, "PBEsol": {"specific_resistance_fOhm_m2": 0.697, "conductance_per_fOhm_m2": 0.7318, "perfect_crystal's_ballistic_conductance_per_fOhm_m2": 1.49, "percent_of_channels_reflected": 51.0, "program's_estimate_of_the_k_sum's_error_in_the_conductance_percent": 0.8}, "LAK": {"specific_resistance_fOhm_m2": 0.7, "conductance_per_fOhm_m2": 0.7331, "perfect_crystal's_ballistic_conductance_per_fOhm_m2": 1.51, "percent_of_channels_reflected": 51.3, "program's_estimate_of_the_k_sum's_error_in_the_conductance_percent": 0.7}}, "clean_boundary's_specific_resistance_fOhm_m2": {"r²SCAN": 0.466, "PBEsol": 0.472, "LAK": 0.466}, "added_resistance_fOhm_m2": {"r²SCAN": 0.229, "PBEsol": 0.225, "LAK": 0.233}, "added_as_percent_of_the_clean": {"r²SCAN": 49, "PBEsol": 48, "LAK": 50}, "agreement": "All 3 methods with a value have it raise the resistance, by 48% to 50%.", "in_r²SCAN": {"guest's_neighbours_within_1.25_times_its_shortest_bonds_A": {"Ru": [2.68, 2.68, 2.68, 2.68, 2.81, 2.81, 2.84, 2.84, 2.84, 2.84], "Zn": [2.7, 2.7]}, "widening_over_the_clean_boundary_A": 0.03, "grains'_slide_from_the_start_A": 0.01, "largest_change_in_a_distance_under_3.5_A_from_the_start_A": 0.06, "guest's_Bader_charge_e": 0.28}, "notes_on_the_results": {"doubts": ["In r²SCAN and PBEsol and LAK this cell or the clean one lacks the second, refined self-consistent run, so their difference is less sure.", "In the transmission's longer slab r²SCAN leaves a force of 0.17 eV/Å on a relaxed atom."]}}], "the_boundary": {"about": "In r²SCAN, for the clean boundary in the periodic bicrystal. A bond joins atoms within 3.24 Å. An atom is disturbed if its neighbours lie, as a root mean square, over a tenth of the shortest bond from their places in either grain.", "lattice_constants_A": [2.704, 2.704, 4.262], "energy_J_m2": 1.03, "excess_volume_A3_per_A2": 0.12, "repeat's_area_A2": 23.9, "the_boundary's_plane_is": "a mirror", "disturbed_atoms_per_nm2": 25.1, "net_bonds_missing_per_nm2": 12.5, "shortest_distances_A": {"bicrystal": {"Ru–Ru": 2.35}, "bulk": {"Ru–Ru": 2.64}}}, "structure_at_4.18_guests_per_nm2": {"guest's_place_among_the_atoms_between_counted_from_0": 17, "repeat_in_the_plane_A": [[2.7041, 0.0, 0.0], [-1.352, 8.8405, 0.0]], "lower_crystal": {"fills_the_heights_below_A": 2.881, "vectors_A": [[-2.7041, 0.0, 0.0], [-1.3521, -8.8405, 0.0], [0.0, -4.1101, 1.1291]], "atoms_A": [["Ru", 1.351, 1.241, 6.739], ["Ru", 2.703, -0.608, 8.056]]}, "atoms_between_A": [["Ru", -0.001, 4.731, 3.364], ["Ru", 1.351, 6.988, 3.539], ["Ru", -0.001, 0.619, 4.478], ["Ru", 1.352, 2.882, 4.664], ["Ru", 1.352, 5.347, 5.606], ["Ru", 0.0, 7.606, 5.805], ["Ru", 1.352, 1.235, 6.726], ["Ru", 0.0, 3.501, 6.928], ["Ru", 0.0, 5.989, 7.9], ["Ru", 1.352, 8.249, 8.037], ["Ru", 0.0, 1.844, 9.018], ["Ru", 1.352, 4.1, 9.158], ["Ru", 1.352, 6.586, 10.118], ["Ru", 1.352, 0.011, 10.326], ["Ru", 1.352, 2.462, 11.226], ["Ru", 0.0, 4.715, 11.397], ["Ru", 0.0, 0.604, 12.549], ["Zn", 0.0, 7.135, 12.55], ["Ru", 0.0, 4.714, 13.702], ["Ru", 1.352, 2.461, 13.874], ["Ru", 1.352, 0.011, 14.773], ["Ru", 1.352, 6.584, 14.981], ["Ru", 1.352, 4.099, 15.941], ["Ru", 0.0, 1.843, 16.081], ["Ru", 1.352, 8.248, 17.063], ["Ru", 0.0, 5.988, 17.199], ["Ru", 0.0, 3.5, 18.171], ["Ru", 1.352, 1.234, 18.373], ["Ru", 0.0, 7.605, 19.295], ["Ru", 1.352, 5.346, 19.493], ["Ru", 1.352, 2.881, 20.435], ["Ru", 0.0, 0.617, 20.621], ["Ru", 1.352, 6.987, 21.56], ["Ru", 0.0, 4.729, 21.735]], "upper_crystal": {"fills_the_heights_above_A": 22.218, "vectors_A": [[2.7041, 0.0, 0.0], [1.3521, 8.8405, 0.0], [0.0, 4.1101, 1.1291]], "atoms_A": [["Ru", 2.704, -0.609, 17.043], ["Ru", 1.352, 1.239, 18.361]]}}, "run_times": ["r²SCAN relaxation between two leads, in our DFT code (58 atoms): 13 s on one H200.", "r²SCAN relaxation of a bicrystal and its third vector, in our DFT code, 2 runs (132 atoms): 54 to 209 s each on 32 vCPUs (AMD EPYC, AMD EPYC 9755).", "r²SCAN relaxation between two leads, in our DFT code, 2 runs (58 to 174 atoms): 127 to 467 s each on 32 vCPUs (AMD EPYC 9755, Intel Xeon).", "r²SCAN transmission in our DFT code, 3 runs (86 to 258 atoms): 397 to 5,303 s each on 32 vCPUs (AMD EPYC, AMD EPYC 9755).", "PBEsol transmission in our DFT code, 3 runs (86 to 258 atoms): 585 to 13,498 s each on 32 vCPUs (AMD EPYC 9755, Intel Xeon).", "LAK transmission in our DFT code, in which at least one calculation stopped for want of memory (258 atoms): 832 s on 32 vCPUs (AMD EPYC).", "LAK transmission in our DFT code (258 atoms): 376 s on one H100.", "LAK transmission in our DFT code, 2 runs (86 atoms): 1,701 to 2,266 s each on 32 vCPUs (AMD EPYC, AMD EPYC 9755).", "r²SCAN relaxation of a bicrystal and its third vector, in our DFT code, 2 runs (44 atoms): 81 to 97 s each on 16 vCPUs (AMD EPYC 9755, Intel Xeon)."]}